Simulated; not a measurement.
{"title": "GaBr₃ leaving (*Br)₂(*O)GaBr, on bare β-Ga₂O₃(010) (after 3 HBr)", "sort": "desorption of a product", "process": "chemical etching, by neutral molecules or atoms in a vacuum, with no ions, light or solvent", "equation": "(*Br)₂(*O)GaBr → the surface without it + GaBr₃(g)", "notation": "A star marks an atom that is bound to the rest of the solid, a dot a dangling bond, and (g) one molecule or atom in the gas.", "surface": "bare β-Ga₂O₃(010). The surface had already been through *Ga + *O + HBr(g) → *Ga–Br + *O–H. Then came *GaBr + *O + HBr(g) → *GaBr–Br + *O–H. Then came *GaBr₂ + *O + HBr(g) → *GaBr₂–Br + *O–H. Each earlier step gave the lowest such product that a search found, whatever its barrier. A freer search of one of those steps ended with another bond broken, and the search for this step didn't start from that form, whatever its energy.", "series": [{"series": "A surface atom desorbs with its end groups (the earlier steps: 3 × HBr on one cation; what leaves with it: Br₃)", "what_changes": "the surface and its site", "here": "bare β-Ga₂O₃(010); Ga"}, {"series": "A surface atom desorbs with its end groups (the surface: bare β-Ga₂O₃(010); the earlier steps: 3 × HX on one Ga; what leaves with it: X₃; the atom: Ga)", "what_changes": "the halogen X", "here": "Br"}], "method": {"slab": "The slab was cut from the bulk crystal, with 6 planes, of which the lowest 2 are held. Its back is bare and relaxed. For this record DFT relaxed all but the 40 held atoms of the slab's 126 (Ga₄₈H₃O₇₂Br₃), in a periodic cell of 11.59 by 12.21 Å at 104° (1.37 nm²) that is 25 Å high. The cell's sides and the held atoms' places were set beforehand, with our DFT code, another plane-wave PAW code.", "dft": "Plane-wave PAW DFT in VASP 6.6.1, with a cutoff of 500 eV, the Γ point alone, Gaussian smearing of 0.01 eV and a dipole correction. Each gas is one molecule in a box, at the same cutoff. The PAW datasets are VASP's Br_GW, Ga_d, H_GW and O_GW_new, whose projectors are applied in real space on slabs. Structures were converged on r²SCAN+rVV10's own forces, to 0.03 eV/Å unless a doubt says otherwise, by our optimiser, in which a learned potential only chooses the next point. Each energy is then a single point from a fresh start, with its total moment held at a whole number. Where a closed shell on a slab had orbitals that polarise easily, or a narrow gap, a start with opposed moments was tried too, and a triplet if that won, if the gap was narrow or, in r²SCAN+rVV10, if one atom had filled and empty levels close together. A molecule with a small gap was tried at other total moments. Other methods began from r²SCAN+rVV10's moments, and on a slab kept an open shell's total. The lowest state is given, and that search can miss a lower one. The values in HSE06-D3(BJ), rev-vdW-DF2 and RPBE are such single points on r²SCAN+rVV10's structures, and not those methods' own minima or saddles. RPBE has no dispersion term, so can put a state that dispersion binds, as it does a large adsorbed molecule, far too high. Short launches in RPBE start each run, seed its spins, and print the charges of r²SCAN+rVV10's orbitals, which they then hold still. Their energies and forces, of which VASP can warn, aren't used. HSE06's exact exchange is on VASP's coarser grid (PRECFOCK = Fast), which by an estimate puts about 1% of such cases off by 0.02 to 0.05 eV, or over 10% of a small value.", "search": "Paths were searched with the potential PET-MAD (PET-MAD-S 1.6, learned from r²SCAN without spin), with D3(BJ) added. From 1 choice of reacting atoms it relaxed 80 poses with the bonds half made, tried to climb from 12 of them to saddles, and drove the bonds from 10 other starts, and found 10 paths, repeats included. 3 of the lowest paths were then tried in DFT. The record gives the lowest, preferring those without side reactions. A lower path, or another reaction altogether, may exist. Beside those counts, a second search from 26 new starts, with another learned potential, offered DFT two further paths. The lowest product was also sought by a second search, from new starts.", "zero_point_terms": "They are harmonic, from the vibrations of 17 atoms at and around the reacting bonds, with all the others held. DFT's are from central differences of 0.03 Å, which soften the turning of an X–H, so that a free H₂'s or HF's reads up to about 200i cm⁻¹. "}, "known_errors": ["This sort of step hasn't been checked against measurements. Where 17 saddles from the same search were set against experiments, mostly for small molecules on silicon and metals, r²SCAN+rVV10's energy from the gas was off by 0.38 eV on average (70% of their mean size), and too low in 16. These checks, and any counts of repeated searches, are from calculations in our DFT code, another code. The quickest 26 of 28 steps that were searched afresh in both codes had the same sort of outcome, though in one a search found only a part of the path. Their r²SCAN+rVV10 barriers and other energies differed by a mean 0.018 eV (under 2%), and by at most 0.05 eV but for two reaction energies (0.13 and 0.28 eV), whose searches probably found different products. The other 2 weren't compared.", "In a random 44 steps with a whole barrier, a harder search from another seed moved that by a mean 0.04 eV (3%), and lowered no highest saddle by over 0.05 eV, but in two it found only a barrier 0.3 or 0.5 eV (5 or 48%) higher. Of eight with a partial or stray path, it lowered one by 1.05 eV (75% of those barriers' mean). Of 11 with no barrier, it gave a saddle in one. ", "Energies are electronic ones, extrapolated to no smearing, with no zero-point, thermal or entropy terms and no spin–orbit coupling. They hold for this slab and coverage, and the slab's size wasn't varied for this case.", "A surface that earlier steps prepared may not be in its lowest form. "], "doubts": ["Some of these results are doubtful; see the notes after them."], "reacting_bonds": {"mechanism_searched": "The reacting Ga atom and its Br₃ are drawn away from every atom that holds them. They may rest on others before they desorb.", "site_and_mechanism": "directly", "bonds_to_break": ["Ga105–O119", "Br121–Ga107", "Br123–Ga108"]}, "outcome": "No saddle was found. The atoms were dragged into the product's bonding, and fell out of it when they were let go. So as far as it was followed, the step needs only the rise to the products apart. The rest of the way to the gas wasn't calculated.", "values": [{"quantity": "rise with no saddle", "definition": "The energy of the products apart less that of the surface before the step. r²SCAN+rVV10 found no saddle on the way. The other methods didn't test for one.", "eV": {"r²SCAN+rVV10": 3.06, "HSE06-D3(BJ)": 3.21, "rev-vdW-DF2": 2.61, "RPBE": 1.19}}, {"quantity": "reaction energy", "definition": "The energy of the products apart less that of the surface before the step. It's negative where the step releases energy. The surface after is the lowest of 4 relaxed forms.", "eV": {"r²SCAN+rVV10": 3.06, "HSE06-D3(BJ)": 3.21, "rev-vdW-DF2": 2.61, "RPBE": 1.19}}], "states": {"about": "All of these are r²SCAN+rVV10's, unless a key names another method. An atom's number is its place in the cell, and a bonded neighbour is any atom within about 1.3 times the sum of the covalent radii, which at a saddle can be a mere contact. Energies count from the surface before the step, with any arriving gas far away. Stiff vibrations are the harmonic ones above 1300 cm⁻¹, of the atoms around the reacting bonds alone. A slab's gap and edges are those of the whole thin slab at its k-points, surface states and underside included, so they aren't the material's own. Where a molecule has no bound empty level, its LUMO is a state of its box. The dipole is the whole cell's, and is positive where its positive end is on top. Bader's charges are from VASP's smooth valence density, in basins that critic2 found, and in tests lay up to 0.23 e from those of our DFT code (about 6% of Si's, and 10% of H's). ", "in_order": [{"state": "the surface before the step", "is": "a minimum", "energy_eV": 0.0, "lengths_Å": {"Ga105–O119": 1.78, "Br121–Ga107": 2.52, "Br123–Ga108": 2.61}, "stiff_vibrations_per_cm": [1385, 2625], "bonded_neighbours_Å": {"Ga105": "O119 1.78, Br125 2.27, Br123 2.43, Br121 2.48", "Ga107": "O115 1.89, O89 1.91, O93 1.91, O117 1.96, Br121 2.52", "Ga108": "O118 1.81, O90 1.93, O94 1.93, O116 1.96, Br123 2.61", "O119": "Ga105 1.78, Ga81 1.79", "Br121": "Ga105 2.48, Ga107 2.52", "Br123": "Ga105 2.43, Ga108 2.61"}, "bader_charges_e": {"Ga105": 1.54, "Ga107": 1.86, "Ga108": 1.86, "O119": -1.25, "Br121": -0.48, "Br123": -0.5}, "gap_eV": {"r²SCAN+rVV10": 1.93, "HSE06-D3(BJ)": 3.11}, "band_edges_from_the_vacuum_eV": {"r²SCAN+rVV10": {"highest_filled": -6.55, "lowest_empty": -4.62}, "HSE06-D3(BJ)": {"highest_filled": -7.36, "lowest_empty": -4.25}}, "dipole_e_Å": -0.11, "angles_deg": {"Ga105–O119–Ga81": 127}}, {"state": "the path's start", "is": "a minimum", "energy_eV": 0.0, "lengths_Å": {"Ga105–O119": 1.78, "Br121–Ga107": 2.52, "Br123–Ga108": 2.61}}, {"state": "the path's end", "is": "no minimum, but the point to which the atoms were dragged", "energy_eV": 2.84, "lengths_Å": {"Ga105–O119": 3.51, "Br121–Ga107": 5.06, "Br123–Ga108": 4.67}, "other_bonds_since_the_reactants": "O119–H124 formed, and O91–H124 parted"}, {"state": "the surface after the step", "is": "a minimum", "stiff_vibrations_per_cm": [1340, 2689], "bonded_neighbours_Å": {"Ga107": "O117 1.84, O89 1.86, O115 1.87, O93 1.90", "Ga108": "O116 1.84, O118 1.86, O90 1.92, O94 1.97, O119 2.25", "O119": "H124 0.97, Ga81 1.85, Ga108 2.25"}, "bader_charges_e": {"Ga107": 1.87, "Ga108": 1.93, "O119": -1.29}, "gap_eV": {"r²SCAN+rVV10": 1.81, "HSE06-D3(BJ)": 2.99}, "band_edges_from_the_vacuum_eV": {"r²SCAN+rVV10": {"highest_filled": -6.06, "lowest_empty": -4.25}, "HSE06-D3(BJ)": {"highest_filled": -6.84, "lowest_empty": -3.85}}, "dipole_e_Å": 0.28, "other_bonds_since_the_reactants": "Ga82–O118, Ga102–O112, Ga108–O119, O119–H124 and O120–H126 formed, and Ga86–O116, O91–H124 and O117–H126 parted"}, {"state": "the leaving gas", "is": "a molecule of GaBr₃", "bonded_neighbours_Å": {"Ga105": "Br125 2.25, Br123 2.25, Br121 2.25", "Br121": "Ga105 2.25", "Br123": "Ga105 2.25"}, "bader_charges_e": {"Ga105": 1.33, "Br121": -0.44, "Br123": -0.44}, "homo_lumo_gap_eV": {"r²SCAN+rVV10": 4.69, "HSE06-D3(BJ)": 5.52}}]}, "structures": {"about": "Positions in Å of the reacting groups and the atoms that hold them, with the vacuum along +z. The minima and saddles are r²SCAN+rVV10's. The slab is periodic in its plane, so two bonded atoms may be printed a cell apart.", "the path's start": "Ga81 3.03 6.97 12.30; O89 -1.25 7.83 12.19; O90 4.55 8.03 12.20; O93 1.48 8.00 12.24; O94 7.40 8.12 12.43; Ga105 2.92 6.35 15.44; Ga107 0.09 7.88 13.55; Ga108 5.88 7.84 13.59; O115 0.15 9.77 13.54; O116 6.04 9.79 13.75; O117 -0.05 5.94 13.75; O118 6.07 6.05 13.80; O119 2.95 5.88 13.73; Br121 0.99 7.83 15.90; Br123 4.64 8.00 15.88; H124 3.72 4.35 12.94; Br125 2.94 4.63 16.93", "the surface after the step": "Ga81 3.10 7.08 12.32; O89 -1.45 7.74 12.12; O90 4.59 8.19 12.05; O93 1.52 8.04 12.35; O94 7.45 8.39 12.66; Ga107 -0.08 7.84 13.38; Ga108 5.77 7.80 13.51; O115 -0.06 9.69 13.62; O116 5.53 9.40 14.40; O117 0.08 6.07 13.82; O118 6.67 6.17 13.39; O119 3.88 6.68 13.96; H124 3.83 5.77 14.26"}, "notes_on_the_results": {"doubts": ["By the surface after the step, Ga102–O112 formed, and O91–H124 and O117–H126 parted too. The equation doesn't show that, and the energies include it.", "Another proposed path, which might be lower, came to nothing in DFT. The path has a hump, beyond which no minimum was found."]}, "run_times": ["search for the lowest product with the learned potential PET-MAD and D3(BJ), 5 runs (122 to 126 atoms): 233 to 929 s each on 16 vCPUs (AMD EPYC, Intel Xeon).", "r²SCAN+rVV10 relaxation in VASP, with the learned potential PET-MAD choosing the steps, 19 runs (120 to 126 atoms): 849 to 4,201 s each on 32 vCPUs (AMD EPYC, Intel Xeon).", "r²SCAN+rVV10 single point in VASP, after a rough start in RPBE, 22 runs (120 to 126 atoms): 420 to 9,569 s each on 32 vCPUs (AMD EPYC, Intel Xeon).", "r²SCAN+rVV10 relaxation of a molecule in VASP, with the learned potential PET-MAD choosing the steps, 3 runs (2 to 4 atoms): 61 to 371 s each on 8 vCPUs (AMD EPYC, Intel Xeon).", "r²SCAN+rVV10 single point of a molecule in VASP, after a rough start in RPBE, 3 runs (2 to 4 atoms): 95 to 172 s each on 8 vCPUs (AMD EPYC, Intel Xeon).", "relaxations with the learned potential PET-MAD and D3(BJ) (126 atoms): 177 s on 8 vCPUs (Intel Xeon).", "search for the step's paths with the learned potential PET-MAD and D3(BJ) (126 atoms): 781 s on 16 vCPUs (Intel Xeon).", "starts for a second search with the learned potential PET-MAD and D3(BJ) (126 atoms): 213 s on 8 vCPUs (Intel Xeon).", "searches for saddles and their ends with a learned potential, and not DFT (126 atoms): 66 s on one shared H100.", "single points on a second search's paths with the learned potential PET-MAD and D3(BJ) (126 atoms): 164 s on 4 vCPUs (Intel Xeon).", "r²SCAN+rVV10 search for saddles and their ends in VASP, with the learned potential PET-MAD choosing the steps (126 atoms): 62,538 s on 32 vCPUs (AMD EPYC).", "first guesses at the step's saddles with the learned potential PET-MAD and D3(BJ) (126 atoms): 178 s on 16 vCPUs (Intel Xeon).", "relaxations with a learned potential, and not DFT (122 atoms): 26 s on one shared H100.", "checks of the proposed structures with the learned potential PET-MAD and D3(BJ) (126 atoms): 34 s on 8 vCPUs (Intel Xeon).", "rev-vdW-DF2 single point of a molecule in VASP, after a rough start in RPBE (4 atoms): 69 s on 8 vCPUs (Intel Xeon).", "RPBE single point of a molecule in VASP, after a rough start in RPBE (4 atoms): 26 s on 8 vCPUs (Intel Xeon).", "HSE06-D3(BJ) single point of a molecule in VASP, after a rough start in RPBE (4 atoms): 38 s on 8 vCPUs (Intel Xeon).", "rev-vdW-DF2 single point in VASP, after a rough start in RPBE, 2 runs (122 to 126 atoms): 543 to 596 s each on 16 vCPUs (AMD EPYC, Intel Xeon).", "RPBE single point in VASP, after a rough start in RPBE, 2 runs (122 to 126 atoms): 397 to 535 s each on 16 vCPUs (AMD EPYC, Intel Xeon).", "HSE06-D3(BJ) single point in VASP, after a rough start in RPBE, 2 runs (122 to 126 atoms): 1,457 to 1,577 s each on 32 vCPUs (AMD EPYC).", "r²SCAN+rVV10 force constants by finite differences in VASP, 2 runs (122 to 126 atoms): 12,364 to 13,199 s each on 32 vCPUs (AMD EPYC).", "r²SCAN+rVV10 force constants by finite differences in VASP (4 atoms): 1,352 s on 8 vCPUs (Intel Xeon)."]}